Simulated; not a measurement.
{"formula": "LaCu2", "space_group": "P6/mmm", "property": "relaxed structure and ground state", "method": {"name": "optB86b-vdW", "program": "VASP 6.6.1", "in_general": "The crystal is relaxed with density functional theory in VASP, a plane-wave PAW code, using optB86b-vdW, a nonlocal van der Waals functional, with spin. DFT starts from a learned potential's guess (PET-MAD or PET-OMat) where that lies near the starting structure, and from the starting structure too where the guess goes far. A few collinear magnetic orders are tried wherever a moment survives, and the relaxation keeps the starting symmetry unless such an order lowers it. All this is at 0 K, for perfectly ordered crystals, without zero-point energy, spin–orbit coupling or a Hubbard U. VASP gives the energies, forces and stresses, and our own optimiser moves the atoms and the cell, with the stress corrected for the finite cutoff."}, "structure": {"cell": {"a": 4.309, "c": 3.798}, "sites": [["La", "1a", 0, 0, 0], ["Cu", "2d", "1/3", "2/3", 0.5]], "relaxed_in": "optB86b-vdW", "starting_structure": "a measured one from the Crystallography Open Database", "before_relaxation": {"space_group": "P6/mmm", "cell": {"a": 4.345, "c": 3.819}, "sites": [["La", "1a", 0, 0, 0], ["Cu", "2d", "1/3", "2/3", 0.5]]}}, "values": {"volume_Å3_per_atom": 20.36, "density_g_per_cm3": 7.23, "formation_energy_eV_per_atom": -0.227, "band_gap_eV": 0.0, "magnetic_order": "none"}, "measured": ["Measured at an unlisted temperature: a = 4.345 Å and c = 3.819 Å (Cirafici and Palenzona, Journal of the Less-Common Metals 53, 199, 1977; COD 1524225). The relaxed volume is 2.2% smaller."], "notes_on_the_results": {"notes": ["Relaxed LaCu₂: space group P6/mmm, 3 atoms in the primitive cell, 20.36 Å³ per atom, 7.23 g/cm³", "Neighbours: La has 12 Cu at 3.13 Å and 2 La at 3.80 Å. Cu has 3 Cu at 2.49 Å and 6 La at 3.13 Å.", "Formation energy: −0.227 eV per atom, from double hcp La (space group P6_3/mmc) and fcc Cu (space group Fm-3m).", "Magnetism: no moments. No lower state came from starting with parallel spins.", "Band gap (optB86b-vdW): none, so it is a metal. The density of states at the Fermi level, averaged over about 0.1 eV, is 0.64 per eV per atom."]}, "run_times": {"this_calculation": ["VASP, optB86b-vdW single point, 3 runs (3 atoms, light settings): from 19 s (5×5×5 k-mesh, spin-polarised) to 33 s (576 k-points) on 16 vCPUs, summing to 85 s.", "The learned potential PET-OMat, finite-difference Hessian to precondition DFT's relaxation, 2 runs (3 atoms): 10 to 12 s each on 4 vCPUs (AMD EPYC).", "VASP, optB86b-vdW relaxation, 2 runs (3 atoms, 3 steps): 68 s (392 k-points) and 2.5 min (2,058 k-points) on 16 vCPUs (Intel Xeon).", "VASP, optB86b-vdW single point with band energies (3 atoms, 891 k-points, bands at 152 k-points): 49 s on 16 vCPUs (AMD EPYC).", "Together these used 95 vCPU-minutes."]}}